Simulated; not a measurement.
{"material": "amorphous P₉Se₅₁Te₄₀", "nominal_atomic_percent": {"P": 9.0, "Se": 51.0, "Te": 40.0}, "how_its_cells_were_made": "A learned potential (a NEP) cooled 6 melts of about 100 atoms (starting temperature 1200 K) at 0.7 K/ps, under 0.3 GPa, and another, PET-MAD, annealed them. VASP, in r²SCAN+rVV10 without spin, then relaxed each glass's atoms and volume at 0 K. The melts were cooled under a load, which was chosen to bring six trial glasses near their measured densities. So fast a quench leaves more disorder than a real glass has, and the composition may really crystallise or unmix.", "cell": "Number 2 of 5. One cell's values scatter about the glass's.", "atoms_in_the_cell": {"P": 10, "Se": 51, "Te": 40}, "structure": {"method": "A learned potential's quench, last relaxed in r²SCAN+rVV10 by our DFT code.", "cubic_cell_side_angstrom": 14.749, "positions_angstrom": {"P": [[13.89, 3.91, 13.72], [7.2, 7.48, 2.89], [0.19, 6.63, 11.64], [4.28, 13.36, 1.42], [13.1, 5.71, 9.09], [13.66, 11.94, 11.36], [2.14, 9.53, 6.62], [12.42, 12.33, 8.46], [11.59, 12.15, 2.27], [14.49, 11.38, 3.25]], "Se": [[10.23, 10.98, 0.91], [9.37, 7.65, 2.47], [3.53, 11.3, 6.55], [12.32, 10.98, 4.03], [6.6, 5.42, 2.26], [11.75, 13.0, 10.56], [3.75, 5.49, 8.4], [7.4, 11.12, 7.26], [8.56, 11.97, 12.22], [0.72, 12.85, 4.72], [2.76, 11.72, 0.96], [12.24, 7.13, 4.83], [8.94, 0.74, 11.99], [9.58, 5.47, 13.95], [4.55, 2.98, 13.44], [11.22, 10.57, 7.6], [14.42, 11.48, 9.13], [5.32, 2.42, 6.7], [12.53, 13.82, 6.88], [0.53, 2.19, 14.23], [13.63, 7.71, 8.28], [3.96, 14.06, 3.47], [12.76, 5.95, 11.33], [1.57, 1.86, 7.29], [4.04, 8.11, 1.55], [0.65, 5.7, 13.68], [2.41, 8.83, 8.7], [4.82, 13.92, 8.58], [8.82, 13.81, 8.19], [0.13, 9.88, 6.02], [3.27, 7.93, 5.35], [4.2, 7.11, 11.96], [13.16, 4.15, 1.13], [2.7, 10.77, 11.99], [4.52, 3.26, 8.78], [3.92, 14.69, 14.54], [6.32, 8.73, 1.17], [7.83, 5.19, 7.68], [7.64, 8.22, 11.73], [13.44, 1.16, 4.02], [10.18, 2.69, 11.67], [14.73, 4.39, 8.6], [7.4, 2.55, 0.53], [6.49, 12.79, 1.36], [0.36, 13.39, 12.21], [13.63, 12.69, 1.46], [11.12, 4.89, 8.38], [10.29, 13.8, 2.85], [6.67, 8.17, 4.86], [3.21, 1.51, 5.66], [14.29, 8.8, 12.15]], "Te": [[12.52, 1.86, 11.07], [9.36, 1.72, 5.33], [4.83, 9.53, 12.5], [14.29, 8.38, 1.79], [7.23, 4.42, 13.39], [2.71, 13.68, 10.09], [5.52, 6.81, 9.71], [8.58, 10.19, 10.39], [3.2, 3.29, 2.74], [9.83, 13.37, 5.7], [11.84, 4.71, 4.12], [11.79, 9.76, 14.06], [9.79, 7.89, 5.15], [3.08, 3.77, 11.51], [1.06, 6.13, 2.41], [4.96, 9.77, 8.2], [12.21, 13.88, 13.54], [6.25, 13.07, 12.43], [5.67, 4.21, 4.39], [9.39, 3.48, 1.75], [11.65, 9.01, 9.55], [11.5, 2.01, 0.48], [0.85, 14.27, 8.13], [9.37, 1.58, 8.12], [1.27, 0.24, 3.4], [2.94, 9.97, 2.86], [9.32, 6.27, 11.51], [13.87, 3.22, 5.38], [6.73, 11.04, 3.23], [12.36, 2.33, 8.33], [1.39, 1.54, 11.89], [3.63, 4.66, 0.49], [1.28, 9.54, 13.81], [6.93, 12.81, 5.43], [9.66, 14.6, 14.36], [1.46, 6.16, 5.13], [8.51, 4.57, 5.3], [6.18, 0.24, 10.44], [12.17, 7.2, 0.38], [9.42, 7.24, 8.22]]}}, "density": {"method": "The volume that VASP's r²SCAN+rVV10 gave after the learned potential's quench.", "known_error": "It was about 4% under the measured density in 32 chalcogenide glasses and films.", "g_per_cm3": 4.89}, "thermal_conductivity": {"method": "Calculated by the harmonic theory of Allen and Feldman, in r²SCAN+rVV10 without spin, by our plane-wave PAW DFT code. That relaxed the cell's atoms again at its volume, to 0.003 eV/Å, and found its force constants by perturbation theory, at 300 eV and Γ. They were interpolated to 4×4×4 wavevectors. The long-ranged forces of the Born charges are left out in this cell, where the filled and empty levels at that k-point, which may be a defect's, lie within 0.5 eV, and the levels there are smeared by 0.05 eV. A mode's diffusivity sums its couplings to the others by the heat flux, and we gave that sum's delta function a Gaussian's standard deviation of 0.31 meV, which is four spacings of the lower half of the modes. The modes have Bose–Einstein statistics, and the structure is frozen at every temperature. Anharmonicity, the long free paths of sound waves, any electrons' heat and a film's interfaces are left out.", "known_error": "It usually reads low, and it failed its check on changes. For about 35 chalcogenide glasses and films at room temperature, it gave a median of about 0.75 of the measured value, and 0.6 to 1.15 for eight in ten. Most bulk selenides read about 0.7, as did Ge₂Sb₂Te₅, the best-measured film, while one laboratory's films and two Te-rich glasses mostly read high. It followed the changes among bulk Ge–Ga–Se glasses, but among like tellurides it did worse than assuming none. Other temperatures are unchecked, and many such glasses soften or crystallise below 600 K.", "cautions": ["Some of these results are doubtful; see the notes after them."], "at_300_k_w_per_m_k": 0.146, "along_x_y_and_z_at_300_k_w_per_m_k": [0.138, 0.146, 0.154], "by_temperature_w_per_m_k": {"100 K": 0.139, "150 K": 0.143, "200 K": 0.145, "250 K": 0.146, "300 K": 0.146, "400 K": 0.147, "500 K": 0.147, "600 K": 0.147}, "notes_on_the_results": {"cautions": ["In this cell, some interpolated modes away from Γ are imaginary, and are left out.", "In this cell, halving or doubling the Gaussian changes the value at 300 K by 15%.", "In this cell, halving or doubling the Gaussian changes the value at 100 K by 17%."]}}, "notes_on_the_results": {"remarks": ["One melt gave no relaxation. The relaxation stalled."]}, "run_times": ["r²SCAN+rVV10 relaxation, perturbation theory and Allen–Feldman sums in our DFT code (101 atoms): 1,041 s on 16 vCPUs (AMD EPYC)."]}